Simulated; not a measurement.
{"formula": "Ti3Fe4Ge2Si2", "space_group": "Immm", "property": "orbital make-up of the electronic states", "method": {"name": "r²SCAN, with Löwdin's projections of the states", "program": "our DFT code", "known_error": "In our tests on 61 crystals, our DFT code and VASP agreed within 0.05 eV on a centre and 1 point on a share nine times in ten, but another choice of orbitals often changes a share by 10 to 60% of itself, and typically moves a centre by 0.1 eV, or by 0.3 for an early metal's d and 0.7 for a metal's p."}, "notes": ["Our DFT code projects the states on free atoms' orbitals, made orthogonal by Löwdin's method, and our own script averages over energy, so counts and shares are approximate.", "A shell's centre is the mean energy of the middle 80% of its filled states, over all its element's atoms, and its marks are the means around their 10% and 90% points. Its count includes its share of the bonds, so a formally empty shell has one too.", "Energies are from the Fermi level, and states are counted down to −12 eV, or −17 for Ti 3d, Ge 4s, Ge 4p and Si 3p. A shell may have gaps between its marks, so its centre is a mean and needn't be a level. Weight in a distant band can pull a mark far out, and the centre too.", "Densities of states are of both spins, and are converged to about 5%, except beside narrow peaks and in dips. Those at the Fermi level are averaged over about 0.1 eV, so beside a steep edge they take in its tail.", "The rest of the states lies in shells that aren't named, such as most elements' outer s, or in no orbital, as between the atoms. Most metals' empty p shells aren't projected on, so their neighbours' counts and shares take in part of that weight.", "The remaining notes are on the crystal's structure and ground state.", "r²SCAN puts the magnetic metals Cr, Fe and Co too low in energy beside many of their compounds, so one that has been made can seem unstable, most of all where that element is among its competing phases.", "r²SCAN can give a metal moments that are too large, or that the real one lacks, and can choose the wrong order."], "caution": "The crystal's structure or ground state is in some doubt; see the notes after the results.", "values": {"filled_shells": {"Ti 3d": {"electrons_per_atom": 3.0, "centre_eV": -1.98, "lower_mark_eV": -5.5, "upper_mark_eV": -0.4}, "Fe 3d": {"electrons_per_atom": 6.9, "centre_eV": -2.65, "lower_mark_eV": -4.6, "upper_mark_eV": -0.8}, "Ge 4s": {"electrons_per_atom": 1.4, "centre_eV": -9.34, "lower_mark_eV": -11.2, "upper_mark_eV": -5.6}, "Ge 4p": {"electrons_per_atom": 3.2, "centre_eV": -3.44, "lower_mark_eV": -6.4, "upper_mark_eV": -1.2}, "Si 3p": {"electrons_per_atom": 3.2, "centre_eV": -4.04, "lower_mark_eV": -6.0, "upper_mark_eV": -1.4}}, "states_at_the_fermi_level_per_eV_per_atom": 0.35, "mean_states_per_eV_per_atom_in_ranges_from_the_fermi_level": {"−1.5 to 0 eV": 0.72, "−0.3 to 0 eV": 0.64, "0 to 0.3 eV": 0.41, "0 to 1.5 eV": 0.83}, "shares_at_the_fermi_level_percent": {"Fe 3d": 49, "Ti 3d": 37, "Si 3p": 5, "Ge 4p": 4, "the rest": 5}, "states_at_the_fermi_level_per_eV_per_atom_of_its_element": {"Ti 3d": 0.47, "Fe 3d": 0.46, "Ge 4s": 0.004, "Ge 4p": 0.07, "Si 3p": 0.1}}, "structure": {"cell": {"a": 3.621, "b": 6.67, "c": 12.531}, "sites": [["Ti", "2a", 0, 0, 0], ["Ti", "4j", 0.5, 0, 0.3749], ["Fe", "8l", 0, 0.3007, 0.32], ["Ge", "4h", 0, 0.1967, 0.5], ["Si", "4i", 0, 0, 0.2197]], "relaxed_in": "r²SCAN", "starting_structure": "a guess, made by putting other elements into a known structure and scaling its cell"}, "ground_state": {"method": "r²SCAN", "program": "our DFT code", "energy_above_hull_meV_per_atom": 67, "magnetic_order": "ferromagnetic", "kind_of_order_is_decided_in_this_method": false}, "notes_on_the_results": {"notes": ["Within 1.5 eV of the Fermi level the density of states, per eV and atom and averaged over about 0.1 eV, is highest (1.08) at the upper end of that range. Within 1.5 eV of the Fermi level it is lowest (0.31) at +0.10 eV.", "The remaining notes are on the crystal's structure and ground state.", "The magnetic order is undecided, since the lowest states are too close to rank with confidence."]}, "run_times": {"this_property": ["Our DFT code, r²SCAN single point with density of states (11 atoms, 10×10×10 k-mesh, 19×19×19 k-mesh for the density of states, spin-polarised): 2.5 min on 16 vCPUs (AMD EPYC)."]}}